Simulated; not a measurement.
{"formula": "CrAuAl2", "space_group": "P4/mmm", "property": "Mössbauer parameters", "of": {"nucleus": "197Au"}, "method": {"name": "r²SCAN", "program": "dft", "known_error": "Those of linear gold(I) were 11 to 38% too small, and those of square-planar gold(III) up to 1.9 mm/s off, most of all where the measured one is near zero. These runs use the DFT code's usual PAW data, as the ground state did."}, "notes": ["The hyperfine field rests on the calculated magnetic order, leaves out its orbital and dipolar parts, which can be as large, and isn't given as a value. It has hardly been tested at this nucleus, and may be several times off.", "Spin–orbit coupling is left out, which can move the gradients at and beside Au. In our tests it moved some heavy elements' by next to nothing, and Bi's in Bi₂Se₃ by over half.", "The gradients are those of the magnetic state, whose order, uneven filling of the orbitals or slight distortion can give a site a gradient or an asymmetry that the structure's symmetry forbids.", "A range runs over a site's atoms, which the magnetic state makes differ.", "The line was fitted to shifts from −1.47 to +2.45 mm/s, so one outside that range may be further off.", "The remaining notes are on the crystal's structure and ground state.", "r²SCAN puts the magnetic metals Cr, Fe and Co too low in energy beside many of their compounds, so one that has been made can seem unstable, most of all where that element is among its competing phases.", "r²SCAN can give a metal moments that are too large, or that the real one lacks, and can choose the wrong order."], "structure": {"cell": {"a": 3.984, "c": 3.79}, "sites": [["Cr", "1a", 0, 0, 0], ["Au", "1c", 0.5, 0.5, 0], ["Al", "2e", 0, 0.5, 0.5]], "relaxed_in": "r²SCAN", "starting_structure": "a calculated one from the Alexandria database"}, "values": {"sites": {"Au": {"isomer_shift_mm_per_s": null, "quadrupole_splitting_mm_per_s": {"from": 1.1, "to": 1.73}, "Vzz_1e21_V_per_m2": {"from": 10.3, "to": 16.2}, "asymmetry": {"from": 0.11, "to": 0.25}, "Vzz_axis": "along c", "contact_hyperfine_field_T": null}}}, "ground_state": {"method": "r²SCAN", "program": "dft", "energy_above_hull_meV_per_atom": 76, "magnetic_order": "antiferromagnetic"}, "notes_on_the_results": {"notes": ["The parameters are for atoms at rest. Velocities are for the γ ray of 77.3 keV. The splitting has the sign of eQVzz, for the ground level's tabulated quadrupole moment Q of +547 mb (Stone, IAEA, INDC(NDS)-0833, 2021).", "At Au the isomer shift comes out as +4.17 to +4.37 mm/s.", "At Au the calculation gives a contact hyperfine field of size 0.0 to 152.0 T.", "By Löwdin's projections in the DFT code, Au's d orbitals hold 9.52 electrons, and dxy + dx²−y² − (dxz + dyz)/2 − dz² is −0.01, with z along the axis of Vzz. These counts move charge from anions to cations, so they compare only between sites with like neighbours, and to about 0.03 electron. A positive imbalance makes Vzz more positive, but uneven p orbitals, which aren't counted, often outweigh it.", "The isomer shift is against a source in Pt, from the density at the nucleus by a straight line that is fitted to the measured shifts of 12 sites. It misses those by nearly a fifth of their range, so the shift isn't given as a value."]}, "run_times": {"this_property": ["r²SCAN single point with electric field gradients (16 atoms, 780 k-points, spin-polarised): 86 s on 16 vCPUs (Intel Xeon).", "r²SCAN single point with electric field gradients on a coarser k-mesh as a check (16 atoms, 392 k-points, spin-polarised): 5.2 min on 4 vCPUs (Intel Xeon).", "r²SCAN single point (16 atoms, 864 k-points, spin-polarised): 66 s on 16 vCPUs (Intel Xeon).", "Together these used 61 vCPU-minutes."]}}